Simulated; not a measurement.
{"formula": "Na4Ce2Br9", "space_group": "P-3c1", "property": "relaxed structure and formation energy", "method": {"name": "r²SCAN+U (U = 1 eV on Ce)", "program": "dft", "known_error": "On oxides and halides of Ce and uranium in our tests, it missed measured formation enthalpies by 0.04 eV per atom on average."}, "notes": ["A learned potential took the relaxation's first steps, and DFT finished it. No distortion of lower symmetry was looked for, except any that an order of spins or orbitals brings, so the crystal may be unstable against one.", "The hull is built from a list of measured and predicted phases of these elements, in the same method. Most of those were relaxed by a learned potential and then loosely by DFT, which in a few left the potential's cell as it was.", "The energies of the metals with a U, and of O₂, F₂ and Cl₂, each have a shift that is fitted to measured formation enthalpies.", "A label such as Na1 counts that element's sites, in the structure's order.", "The formation energy is relative to bcc Na, Ce's fitted energy and solid Br₂.", "Our list of phases has no other structure of this formula, so none was compared.", "The electrons with a U may settle in several states, and this is the lowest that a search found in this cell. The moment on Ce is the spin alone, without the orbital moment, which opposes the spin and is usually larger.", "In our tests on UO₂, CeO₂ and CeF₃, the gap in r²SCAN+U was about 1 to 3 eV too narrow (against the measured gaps in Chen and Kaltsoyannis, J. Phys. Chem. C 126, 11426, 2022; Lukens et al., Chemical Science, 2023; and Itoh et al., Journal of Luminescence, 2009).", "r²SCAN+U can choose the wrong magnetic order, or give one to a crystal that really has none."], "caution": "Some of these results are doubtful; see the notes after them.", "values": {"formation_energy_eV_per_atom": -1.963, "energy_above_hull_meV_per_atom": 23, "band_gap_eV": 0.48, "gap_is_direct": true, "least_direct_gap_eV": 0.48, "density_g_per_cm3": 3.7, "volume_Å3_per_atom": 32.64, "magnetic_order": "ferromagnetic", "kind_of_order_is_decided_in_this_method": false, "net_moment_μB_per_formula_unit": 3.0, "dimensions_of_bonding": 3, "is_polar": false, "nearest_neighbours_Å": {"Ce–Br": 2.95, "Na–Br": 2.95}, "neighbours": {"Na1": "6 Br (3 at 2.95 and 3 at 3.04 Å) [NaBr₆ octahedron, angles 83 to 99°]", "Na2": "6 Br at 2.97 Å [NaBr₆ octahedron, angles 85 to 97°]", "Ce": "6 Br (3 at 2.95 and 3 at 3.05 Å) [CeBr₆ octahedron, angles 84 to 99°]", "Br1": "2 Na at 2.97 Å and 2 Ce at 3.05 Å", "Br2": "3 Na (1 at 2.95, 1 at 2.97 and 1 at 3.04 Å) and 1 Ce at 2.95 Å"}, "shortest_distances_of_other_pairs_Å": {"Na–Na": 3.81, "Ce–Ce": 3.87}, "lowest_mixture_of_other_formulas": [{"formula": "NaBr", "space_group": "Fm-3m", "share_of_atoms": 0.533, "formation_energy_eV_per_atom": -1.807, "structure_is_from": "the Materials Project"}, {"formula": "Ce2Br5", "space_group": "P2_1/m", "share_of_atoms": 0.467, "formation_energy_eV_per_atom": -2.192, "structure_is_from": "the Materials Project"}], "energy_above_that_mixture_meV_per_atom": 23}, "structure": {"cell": {"a": 7.501, "c": 20.096}, "sites": [["Na", "4d", "1/3", "2/3", 0.0135], ["Na", "4d", "1/3", "2/3", 0.3238], ["Ce", "4c", 0, 0, 0.1536], ["Br", "6f", 0.3139, 0, 0.25], ["Br", "12g", 0.0229, 0.3577, 0.9161]], "relaxed_in": "r²SCAN+U (U = 1 eV on Ce)", "before_relaxation": {"source": "a calculated one from the Alexandria database", "space_group": "P-3c1", "cell": {"a": 7.561, "c": 20.423}, "sites": [["Na", "4d", "1/3", "2/3", 0.0142], ["Na", "4d", "1/3", "2/3", 0.3244], ["Ce", "4c", 0, 0, 0.1561], ["Br", "6f", 0.312, 0, 0.25], ["Br", "12g", 0.0241, 0.3527, 0.9153]]}}, "notes_on_the_results": {"notes": ["Through its 6 Br, Na1 shares a face with 1 Na, edges with 3 Na, and corners with 3 Na (Na–Br–Na 133°) and 6 Ce. Through its 6 Br, Na2 shares a face with 1 Na, edges with 3 Ce, and corners with 6 Na (Na–Br–Na 124 to 133°) and 3 Ce. Through its 6 Br, Ce shares a face with 1 Ce, edges with 3 Na, and corners with 9 Na.", "The magnetic order is undecided, since the lowest states are too close to rank with confidence.", "Occupations of the f shells' natural orbitals, out of 1 for each spin, with U = 1 eV on Ce: Ce, majority 1.00, 0.30, 0.02 × 2, 0.00 × 3 and minority 0.01 × 3, 0.00 × 4.", "The band gap is direct, at Γ. Both edges of the gap belong to the majority spin."]}, "run_times": {"relaxation_and_ground_state": ["The learned potential PET-MAD, first guess at the structure, which DFT may not use (30 atoms): 23 s on 4 vCPUs (AMD EPYC).", "r²SCAN+U single point, 4 runs (30 atoms, 9 k-points, spin-polarised): from 76 s (light settings) to 11 min on 4 vCPUs (Intel Xeon), summing to 18 min.", "r²SCAN+U single point, 14 runs: from 41 s to 8.7 min (both of those: 30 atoms, 36 k-points, spin-polarised, light settings) on 16 vCPUs (Intel Xeon), summing to 44 min.", "r²SCAN+U search for the lowest filling of the orbitals, 2 runs (30 atoms, 4 k-points, spin-polarised, light settings): 93 s to 14 min each on 4 vCPUs (Intel Xeon).", "r²SCAN+U relaxation (30 atoms, 36 k-points, spin-polarised, 7 steps): 6.6 min on 16 vCPUs (Intel Xeon).", "r²SCAN+U single point with band energies, 2 runs (30 atoms, 50 k-points, spin-polarised): 2.2 min (bands at 7 k-points) and 3.6 min (bands at 34 k-points) on 16 vCPUs (Intel Xeon).", "Together these used 17 vCPU-hours."]}}